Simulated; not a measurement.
{"formula": "LaRuRhP2", "space_group": "I-4m2", "property": "Bader charges", "method": {"name": "r²SCAN, with Bader's analysis of the density", "program": "our DFT code", "known_error": "In our tests on over 100 crystals, our DFT code's and VASP's mean charges of an element differed by 0.01 e in the median, and by about 0.3 e at most, in perchlorates, where our DFT code's match a calculation with all the electrons."}, "notes": ["A Bader charge is not an oxidation state: in a salt it's usually smaller, and in an alloy it also counts how the atoms share the space.", "Our own script averages the atoms' charges, and gives any maximum of the density on a bond between two like atoms of a non-metal or metalloid to those atoms.", "Electrons between the atoms, as in an electride, count as an atom's unless the density has a maximum there."], "values": {"mean_charges_e": {"La": 1.57, "Ru": -0.12, "Rh": -0.32, "P": -0.57}, "mean_basin_volumes_Å3": {"La": 21.9, "Ru": 16.1, "Rh": 16.2, "P": 17.6}}, "structure": {"cell": {"a": 3.947, "c": 11.49}, "sites": [["La", "2a", 0, 0, 0], ["Ru", "2c", 0, 0.5, 0.25], ["Rh", "2d", 0, 0.5, 0.75], ["P", "4e", 0, 0, 0.3576]], "relaxed_in": "r²SCAN", "starting_structure": "a calculated one from the Alexandria database"}, "ground_state": {"method": "r²SCAN", "program": "our DFT code", "energy_above_hull_meV_per_atom": 5, "magnetic_order": "none"}, "run_times": {"this_property": ["Our DFT code, r²SCAN single point with Bader charges (5 atoms, 972 k-points): 19 s on 4 vCPUs (AMD EPYC)."]}}